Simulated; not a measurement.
{"material": "amorphous Sn₄₇Ga₂₅Zn₂₃In₅ oxide", "nominal_atomic_percent": {"Ga": 9.54, "In": 1.91, "O": 61.83, "Sn": 17.94, "Zn": 8.78}, "how_its_cells_were_made": "The learned potential PET-MAD-S 1.6 cooled 6 melts of about 101 atoms (starting temperature 3300 to 3800 K) at 72 to 83 K/ps, with its pressure corrected to DFT's, to 45% of their starting temperature, and then to 300 K in a few ps. VASP, in r²SCAN+rVV10 without spin, then relaxed each glass's atoms and volume at 0 K. Springs kept the hot anions from pairing. So fast a quench leaves more disorder than a real glass has, and the composition may really crystallise or unmix.", "cell": "Number 6 of 6. One cell's values scatter about the glass's.", "atoms_in_the_cell": {"Ga": 9, "In": 3, "O": 62, "Sn": 18, "Zn": 8}, "structure": {"method": "A learned potential's quench, last relaxed in r²SCAN+rVV10 by our DFT code.", "cubic_cell_side_angstrom": 10.803, "positions_angstrom": {"Ga": [[0.78, 7.62, 3.36], [2.98, 9.26, 7.27], [6.83, 9.84, 1.1], [10.0, 9.46, 0.48], [9.9, 2.19, 4.0], [5.44, 9.41, 5.31], [2.12, 6.46, 8.46], [8.89, 7.06, 1.73], [7.39, 6.43, 5.38]], "In": [[1.22, 3.38, 9.65], [5.1, 1.17, 7.68], [3.84, 6.55, 5.46]], "O": [[5.88, 7.65, 6.09], [6.49, 1.65, 5.2], [5.42, 5.62, 1.86], [2.1, 8.25, 2.23], [7.24, 7.95, 1.18], [10.37, 9.39, 9.17], [8.34, 10.4, 10.76], [3.24, 7.41, 7.33], [9.2, 5.45, 5.92], [2.49, 9.46, 9.05], [10.69, 6.36, 2.36], [7.2, 5.89, 7.16], [4.72, 0.21, 9.59], [8.11, 2.41, 3.06], [2.14, 2.95, 2.62], [7.09, 0.42, 7.86], [1.91, 10.71, 3.35], [4.99, 10.59, 3.82], [4.76, 3.46, 0.83], [4.1, 2.34, 6.26], [2.52, 4.7, 8.75], [3.95, 8.41, 4.48], [3.26, 10.77, 1.14], [5.0, 8.97, 1.35], [7.85, 3.05, 0.05], [6.04, 5.91, 9.6], [0.48, 6.68, 7.4], [9.65, 0.43, 7.34], [9.48, 0.25, 4.56], [1.18, 3.9, 6.45], [8.29, 5.3, 1.61], [9.01, 5.6, 9.08], [5.8, 8.58, 9.61], [4.6, 4.97, 6.8], [9.59, 7.66, 0.08], [9.71, 8.84, 2.24], [1.07, 6.88, 9.89], [2.36, 2.09, 0.06], [9.13, 2.62, 5.85], [5.96, 0.86, 1.17], [4.64, 2.7, 9.04], [5.2, 2.88, 3.4], [7.35, 9.8, 5.44], [8.25, 8.27, 8.19], [9.99, 3.29, 8.38], [10.32, 4.08, 3.82], [0.69, 1.66, 5.1], [4.58, 10.07, 6.82], [2.41, 5.37, 1.73], [3.95, 4.83, 4.36], [7.52, 10.41, 2.73], [10.68, 8.68, 4.62], [1.62, 6.45, 4.63], [0.53, 10.72, 0.37], [1.37, 1.67, 8.37], [1.53, 10.08, 6.63], [3.68, 7.35, 10.57], [8.14, 7.34, 3.96], [10.48, 1.69, 2.25], [6.79, 3.3, 7.34], [0.03, 3.94, 0.45], [6.86, 4.84, 4.61]], "Sn": [[5.58, 7.02, 0.48], [3.95, 9.36, 10.35], [6.32, 1.24, 3.18], [3.57, 9.54, 2.82], [3.91, 4.23, 2.47], [4.4, 1.73, 10.8], [8.06, 0.86, 6.1], [6.4, 7.38, 8.14], [0.72, 10.48, 4.94], [8.67, 9.26, 3.93], [0.32, 5.5, 5.73], [0.73, 4.44, 2.25], [1.54, 1.13, 1.67], [0.08, 2.19, 6.95], [8.48, 4.34, 7.51], [5.45, 3.6, 5.39], [10.08, 7.3, 8.98], [8.54, 10.19, 8.75]], "Zn": [[5.45, 4.35, 8.54], [9.07, 4.56, 10.68], [3.04, 3.69, 7.13], [2.02, 6.98, 0.73], [1.06, 10.75, 9.21], [8.24, 4.4, 3.34], [8.86, 1.98, 1.21], [6.58, 4.18, 0.96]]}}, "density": {"method": "The volume that VASP's r²SCAN+rVV10 gave after the learned potential's quench.", "known_error": "It was 4% from the measured density (root mean square) in 45 oxide glasses and dense films.", "g_per_cm3": 6.09}, "thermal_conductivity": {"method": "Calculated by the harmonic theory of Allen and Feldman, in r²SCAN+rVV10 without spin, by our plane-wave PAW DFT code. That relaxed the cell's atoms again at its volume, to 0.003 eV/Å, and found its force constants by perturbation theory, at 500 eV and Γ. They were interpolated to 4×4×4 wavevectors, with the long-ranged forces of the Born charges. A mode's diffusivity sums its couplings to the others by the heat flux, and we gave that sum's delta function a Gaussian's standard deviation of 1 meV, which is four spacings of the lower half of the modes. The modes have Bose–Einstein statistics, and the structure is frozen at every temperature. Anharmonicity, the long free paths of sound waves, any electrons' heat and a film's interfaces are left out.", "known_error": "It usually reads low, and it failed its check on films. For about 55 bulk oxide glasses at room temperature, it gave a median 0.8 of the measured value, and 0.65 to 1.1 for eight in ten. About a quarter of those were measured as diffusivities, which we multiplied by our own heat capacities. For 19 oxide and nitride films the median was 0.8 too, but that range was 0.5 to 1.6, and it predicted the changes between one laboratory's films no better than assuming none. In–Zn and In–Ga–Zn oxides read 0.45 to 0.75, and no oxide of Hf or Zr could be checked. Other temperatures are nearly unchecked, and the cold values can be much lower still, as Si₃N₄'s was at 100 K.", "at_300_k_w_per_m_k": 0.793, "along_x_y_and_z_at_300_k_w_per_m_k": [0.788, 0.797, 0.795], "by_temperature_w_per_m_k": {"100 K": 0.438, "150 K": 0.578, "200 K": 0.675, "250 K": 0.744, "300 K": 0.793, "400 K": 0.854, "500 K": 0.887, "600 K": 0.907}}, "dielectric_response": {"method": "Perturbation theory in r²SCAN+rVV10 by our DFT code, on a shifted 2×2×2 mesh, with the ions' part from the harmonic modes at Γ. One soft mode can dominate that part in a cell.", "known_error": "These weren't themselves checked against measurements. In 356 oxide cells both constants were a median 2% above those of a method in VASP, whose static constant erred by about 25% against measured oxides. That one was 1.6 to 1.8 times too high for five of nine films with much La or Zr, and only 0.4 to 0.6 of the four highest measured constants, those of Nb₂O₅, SrTa₂O₆, LaLuO₃ and a bismuth borate.", "electronic_dielectric_constant": 4.11, "static_dielectric_constant": 13.8, "mean_born_charges_e": {"Ga": 3.07, "In": 3.37, "O": -2.05, "Sn": 4.0, "Zn": 2.15}}, "run_times": ["r²SCAN+rVV10 relaxation, perturbation theory with a field and Allen–Feldman sums in our DFT code (100 atoms): 672 s on 16 vCPUs (AMD EPYC)."]}